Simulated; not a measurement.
{"formula": "IrSbS", "space_group": "Pbca", "property": "point defect", "of": {"defect": "interstitial H"}, "method": {"name": "DD-RSH-CAM supercell at one k-point, with the atoms held where r²SCAN left them after a search in PBEsol, and corrected for its size", "program": "VASP 6.6.1, with our DFT code for the band gap and the permittivities, and pydefect 0.10.1 for the correction", "known_error": "Hydrogen's levels were 0.13 eV from measured ones on average in eight semiconductors."}, "notes": ["Charges from +1 to −1 were calculated, in a supercell of 96 atoms whose images lie 12.3 Å apart. There, at one mean-value k-point, away from Γ, VASP relaxed 13 defect structures with PBEsol, and then, with r²SCAN, the best at each charge that the defect held. A relaxation stops, often at its first step in the second functional, once it is predicted to gain under 4 meV more in the first or 8 meV in the second, and that gain is counted. One that runs out of steps may have up to 50 meV left. The size correction (after Kumagai and Oba) uses a static permittivity of 17.3 to 19.3 by axis.", "VASP then ran DD-RSH-CAM on three of the defect's structures and on the perfect cell, with the atoms held. Those are the states that were stable in r²SCAN or might become so, and the hybrid hasn't tested any other charge. The valence-band top is the perfect cell's highest level, moved by r²SCAN's step from its k-point to the true top, and the gap of 1.9 eV is DD-RSH-CAM's by our DFT code. These values leave out spin–orbit coupling, which hardly changes the ground state's gap. DD-RSH-CAM's share of exact exchange falls from 100% at short range to 7% at long range, which is the inverse of the crystal's electronic permittivity, and is half way between at 0.3 Å. Where a band edge is made of d levels whose shell isn't full, DD-RSH-CAM's gap can be far too wide: by 1 to 3 eV in the monoxides from MnO to NiO (Liu et al., 2020, J. Phys.: Condens. Matter 32, 015502). In our tests it is 0.7 eV too wide in TiO₂, whose shell is empty, and in LiCoO₂, whose cobalt has no moment, it is 6.5 eV where HSE06 gives 4.2.", "Only its likeliest places were calculated, so a lower one may have been missed. Only the nearest neighbours are listed, so longer bonds may be left out.", "The remaining notes are on the crystal's structure and ground state.", "The gap in r²SCAN is typically 20 to 30% too narrow, by our tests."], "caution": "Some of these results are doubtful; see the notes after them.", "structure": {"cell": {"a": 6.074, "b": 6.159, "c": 12.189}, "sites": [["Ir", "8c", 0.0102, 0.1755, 0.1202], ["Sb", "8c", 0.118, 0.061, 0.3203], ["S", "8c", 0.1226, 0.6905, 0.5675]], "relaxed_in": "r²SCAN", "starting_structure": "a guess, made by putting other elements into another crystal's structure, and relaxing or resizing it with learned potentials"}, "values": {"host_band_gap_eV": 1.94}, "ground_state": {"method": "r²SCAN", "program": "our DFT code", "energy_above_hull_meV_per_atom": 0, "magnetic_order": "none"}, "notes_on_the_results": {"notes": ["As the Fermi level rises through the gap, the defect's charge goes from +1 to −1. (+1/−1) lies 1.40 eV above the valence-band top and 0.55 eV below the conduction-band bottom. It takes more than one electron at once (negative U), and there the charge 0 lies 0.13 eV higher.", "Counting from the valence-band top, the study from r²SCAN's energies, in HSE06's gap of 2.1 eV, has (+1/−1) at 1.68 eV. That puts (+1/−1) 0.41 eV below HSE06's conduction-band bottom.", "At a charge of +1, it has 1 Ir at 1.58 Å. At a charge of −1, it has 1 Ir at 1.62 Å and 1 S at 1.67 Å.", "Another form of this crystal is 4 meV per atom lower, so this one may be unstable to a distortion that this supercell can't hold."]}, "run_times": {"this_property": ["Our DFT code, r²SCAN DFPT permittivity and Born charges with their ground state (24 atoms, 48 k-points, further k-points of its own for the field's response): 36 s on 16 vCPUs (AMD EPYC).", "Our DFT code, RPA@r²SCAN dielectric matrix at one q-point with its ground state (24 atoms, 2 k-points, 1,902 empty bands, 150 eV screening cutoff): 2.4 min on 16 vCPUs (Intel Xeon).", "Our DFT code, DD-RSH-CAM single point (24 atoms, 75 k-points): 5.4 min on 32 vCPUs (Intel Xeon).", "Our DFT code, DD-RSH-CAM's screened stand-in single point with band energies (24 atoms, 75 k-points, bands at 6 k-points): 13 min on 32 vCPUs (Intel Xeon).", "Our DFT code, r²SCAN single point (24 atoms, 24 k-points): 16 s on 4 vCPUs (AMD EPYC).", "Our DFT code, HSE06 single point with band energies (24 atoms, 75 k-points, bands at 6 k-points): 7.0 min on 32 vCPUs (AMD EPYC).", "Our DFT code, r²SCAN single point with band energies (24 atoms, 75 k-points, bands at 4 k-points): 9 s on 16 vCPUs (AMD EPYC).", "Our DFT code, r²SCAN DFPT Γ-point phonons, permittivity and Born charges with their ground state (24 atoms, 48 k-points, further k-points of its own for the field's response): 2.7 min on 16 vCPUs (AMD EPYC).", "pydefect, finite-size charge corrections, 15 runs: 1 to 3 s each on 4 vCPUs, summing to 34 s.", "Its runs, timed or not, include those on the perfect crystal, and the semilocal search for the defect's structures."]}}